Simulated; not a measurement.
{"material": "amorphous Hf₅₂Si₃₂Sr₁₆ oxide", "nominal_atomic_percent": {"Hf": 18.31, "O": 64.79, "Si": 11.27, "Sr": 5.63}, "how_its_cells_were_made": "The learned potential PET-MAD-S 1.6 cooled 6 melts of about 98 atoms (starting temperature 4000 to 4500 K) at 88 to 98 K/ps, with its pressure corrected to DFT's, to 45% of their starting temperature, and then to 300 K in a few ps. VASP, in r²SCAN+rVV10 without spin, then relaxed each glass's atoms and volume at 0 K. Springs kept the hot anions from pairing. So fast a quench leaves more disorder than a real glass has, and the composition may really crystallise or unmix.", "cell": "Number 5 of 6. One cell's values scatter about the glass's.", "atoms_in_the_cell": {"Hf": 18, "O": 64, "Si": 11, "Sr": 6}, "structure": {"method": "A learned potential's quench, last relaxed in r²SCAN+rVV10 by our DFT code.", "cubic_cell_side_angstrom": 11.13, "positions_angstrom": {"Hf": [[9.84, 3.3, 4.06], [7.84, 4.83, 6.78], [9.34, 10.79, 4.64], [8.08, 4.62, 1.41], [0.82, 0.07, 8.79], [4.07, 2.13, 4.43], [0.43, 8.17, 10.48], [4.01, 8.0, 5.84], [1.27, 0.54, 4.97], [6.95, 1.54, 10.43], [9.11, 10.58, 1.12], [1.62, 3.74, 2.89], [5.08, 5.44, 4.05], [11.07, 2.73, 0.19], [3.18, 2.16, 10.73], [3.46, 1.33, 7.39], [8.35, 7.78, 11.05], [2.93, 8.72, 8.7]], "O": [[7.59, 9.12, 1.1], [8.92, 6.63, 1.57], [6.81, 3.24, 0.44], [7.34, 0.68, 1.15], [3.77, 2.97, 6.15], [3.28, 9.18, 1.74], [6.52, 3.24, 7.12], [8.49, 9.32, 5.82], [3.17, 2.76, 8.78], [1.8, 3.01, 0.95], [7.04, 7.87, 9.53], [10.42, 1.39, 4.55], [10.18, 0.88, 8.17], [1.59, 9.89, 10.77], [8.17, 2.7, 2.72], [2.03, 7.25, 9.78], [5.11, 1.54, 10.13], [3.35, 0.45, 0.63], [4.61, 8.38, 7.71], [7.52, 0.21, 3.62], [4.9, 6.98, 2.93], [8.1, 7.65, 3.83], [3.97, 9.35, 4.28], [10.1, 6.64, 10.15], [4.8, 6.18, 9.88], [0.47, 4.04, 4.57], [5.57, 2.04, 2.44], [7.24, 5.92, 11.01], [3.98, 6.07, 5.64], [6.2, 8.19, 5.55], [0.44, 9.2, 8.62], [2.82, 10.78, 8.45], [9.83, 10.13, 2.86], [9.46, 4.94, 8.24], [10.78, 3.39, 2.15], [8.6, 6.79, 6.3], [8.19, 2.42, 9.07], [7.95, 0.96, 6.76], [6.03, 1.82, 4.96], [6.71, 5.57, 8.3], [3.29, 0.52, 5.46], [4.2, 3.68, 0.62], [0.71, 7.78, 1.3], [2.27, 8.22, 6.77], [8.85, 5.07, 3.37], [1.71, 10.53, 3.4], [9.8, 9.23, 10.91], [3.77, 3.95, 3.47], [1.34, 1.19, 7.04], [6.15, 4.66, 2.29], [1.18, 1.5, 10.12], [10.69, 6.99, 3.62], [1.72, 5.71, 2.41], [7.85, 11.1, 9.29], [5.45, 0.78, 7.32], [2.09, 2.0, 3.76], [9.92, 1.11, 0.39], [9.15, 3.59, 5.9], [1.93, 7.94, 3.7], [9.38, 4.21, 11.04], [6.65, 5.25, 5.21], [0.28, 4.14, 9.73], [4.04, 9.2, 10.44], [11.06, 10.22, 5.51]], "Si": [[5.5, 3.42, 1.46], [6.48, 1.76, 6.5], [7.15, 1.44, 2.64], [0.95, 7.08, 2.72], [2.7, 9.32, 3.27], [10.04, 5.03, 9.73], [8.61, 1.06, 8.31], [7.78, 7.88, 5.45], [3.09, 10.04, 0.32], [9.18, 6.64, 3.17], [6.35, 6.36, 9.65]], "Sr": [[0.06, 3.31, 7.29], [3.58, 6.61, 0.71], [6.03, 9.08, 2.96], [11.0, 8.06, 6.45], [6.58, 9.65, 7.81], [4.45, 4.69, 7.78]]}}, "density": {"method": "The volume that VASP's r²SCAN+rVV10 gave after the learned potential's quench.", "known_error": "It was 4% from the measured density (root mean square) in 45 oxide glasses and dense films.", "g_per_cm3": 6.11}, "thermal_conductivity": {"method": "Calculated by the harmonic theory of Allen and Feldman, in r²SCAN+rVV10 without spin, by our plane-wave PAW DFT code. That relaxed the cell's atoms again at its volume, to 0.003 eV/Å, and found its force constants by perturbation theory, at 500 eV and Γ. They were interpolated to 4×4×4 wavevectors, with the long-ranged forces of the Born charges. A mode's diffusivity sums its couplings to the others by the heat flux, and we gave that sum's delta function a Gaussian's standard deviation of 1.2 meV, which is four spacings of the lower half of the modes. The modes have Bose–Einstein statistics, and the structure is frozen at every temperature. Anharmonicity, the long free paths of sound waves, any electrons' heat and a film's interfaces are left out.", "known_error": "It usually reads low, and it failed its check on films. For about 55 bulk oxide glasses at room temperature, it gave a median 0.8 of the measured value, and 0.65 to 1.1 for eight in ten. About a quarter of those were measured as diffusivities, which we multiplied by our own heat capacities. For 19 oxide and nitride films the median was 0.8 too, but that range was 0.5 to 1.6, and it predicted the changes between one laboratory's films no better than assuming none. In–Zn and In–Ga–Zn oxides read 0.45 to 0.75, and no oxide of Hf or Zr could be checked. Other temperatures are nearly unchecked, and the cold values can be much lower still, as Si₃N₄'s was at 100 K.", "at_300_k_w_per_m_k": 0.581, "along_x_y_and_z_at_300_k_w_per_m_k": [0.612, 0.549, 0.582], "by_temperature_w_per_m_k": {"100 K": 0.32, "150 K": 0.42, "200 K": 0.491, "250 K": 0.543, "300 K": 0.581, "400 K": 0.631, "500 K": 0.66, "600 K": 0.679}}, "dielectric_response": {"method": "Perturbation theory in r²SCAN+rVV10 by our DFT code, on a shifted 2×2×2 mesh, with the ions' part from the harmonic modes at Γ. One soft mode can dominate that part in a cell.", "known_error": "These weren't themselves checked against measurements. In 356 oxide cells both constants were a median 2% above those of a method in VASP, whose static constant erred by about 25% against measured oxides. That one was 1.6 to 1.8 times too high for five of nine films with much La or Zr, and only 0.4 to 0.6 of the four highest measured constants, those of Nb₂O₅, SrTa₂O₆, LaLuO₃ and a bismuth borate.", "electronic_dielectric_constant": 3.29, "static_dielectric_constant": 11.1, "mean_born_charges_e": {"Hf": 4.6, "O": -2.11, "Si": 3.32, "Sr": 2.59}}, "run_times": ["r²SCAN+rVV10 relaxation, perturbation theory with a field and Allen–Feldman sums in our DFT code (99 atoms): 666 s on 16 vCPUs (AMD EPYC)."]}